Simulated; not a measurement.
{"material": "amorphous SiO₂/largely crystalline HfO₂ with an oxide layer of 75% P and 25% Ti", "family": "dipole layers between amorphous silica and largely crystalline hafnia", "design": {"dopant": "P", "codopant": "Ti", "share": 25}, "added_cations_1e14_per_cm2": {"P": 5.44, "Ti": 1.81}, "method": "Learned potentials made this structure. NEP89 quenched the two films, and PET-MAD relaxed them, and then, with every mass set to 25 u, melted the middle of the stack at 5000 K, held it at 3200 K for 4.5 ps, cooled it to 1400 K in 9 ps and then to 100 K, and relaxed it. r²SCAN at 500 eV (PAW, Γ point, dipole correction) then relaxed it for up to 12 steps, towards 0.12 eV/Å. Atoms tagged 0 stayed where the potentials put them, and those tagged 2 moved as one body. The undoped stacks' and crystalline oxides' values were calculated beforehand in the DFT code, with the same PAW files. A threshold shift is the vacuum step of a blank, which is the same stack with a layer of HfO₂, less this stack's. Each film's order is measured by the strongest Bragg peak of its outermost 12 cations, which is 1 in a perfect crystal. With only that many atoms, even a glass has a sizeable peak by chance. They are mostly atoms that are held during the melt, so either film can be less ordered nearer the layer. A cell counts only if a chain of bonds to oxygen joins the silica to the hafnia. By our own rule, a bond is within 1.25 times the sum of two covalent radii, or 3.1 Å for Ag, Cd, Hg, Tl, Pb, Bi and Po. This test wasn't applied to the blank's cells, or to those of the check against measurements. In trials with P alone, no chain of bonds joined the silica to the hafnia in 3 of 16 cells. The shift of such a cell is that of two separate faces with the oxide between them, and not of a bonded gate stack.", "check_against_measurements": "This method missed its check: for six elements, differences between mean shifts were 0.32 V off, where 0.25 was allowed and predicting no change gives 0.44. That supports a large change's direction, and not its size. The other quantities are unchecked. No measured shift was compared for P. Measured with Ti alone, in other stacks: about +0.25 V for 1 nm of its oxide (Maeng et al., Applied Physics Letters 96, 082905, 2010).", "limits": "There is no silicon channel, gate metal or fixed charge, and the layer was put at the interface by hand. The potentials have no explicit long-range electrostatics. PET-MAD's energies favour large dipoles more than r²SCAN's do, so it probably exaggerates differences between layers. The slab's free faces can set its gap. The melt's height is fixed by an assumed volume for each oxide, which the added thickness mostly repeats.", "zero_of_the_shifts": "The blank only adds HfO₂ to HfO₂, which should shift nothing, yet its vacuum step lies 0.26 ± 0.05 V from that of the stack with no layer, for an unknown cause. So the zero of these shifts is unsure by about that much, and those from the blank were mostly more negative than the measured ones.", "threshold_shift_of_all_cells_V": {"mean": -0.419, "standard_error": 0.09, "cells": 112, "mean_from_the_stack_with_no_layer": -0.178}, "r2SCAN": {"vacuum_step_hafnia_less_silica_eV": -0.905, "slab_gap_eV": 2.83, "highest_filled_state_shares": {"Si": 0.0, "O": 0.96, "Hf": 0.04, "P": 0.0, "Ti": 0.0}, "lowest_empty_state_shares": {"Si": 0.0, "O": 0.2, "Hf": 0.02, "P": 0.01, "Ti": 0.77}, "threshold_shift_V": -1.116, "largest_force_left_eV_per_angstrom": 0.097, "dopants": {"P": {"effective_coordination_number": 3.93, "oxygen_bond_angstrom": 1.538, "share_of_its_oxygens_on_Si": 0.12, "share_of_its_oxygens_on_Hf": 0.67}, "Ti": {"effective_coordination_number": 4.51, "oxygen_bond_angstrom": 1.887, "share_of_its_oxygens_on_Si": 0.0, "share_of_its_oxygens_on_Hf": 0.44}}, "strongest_Bragg_peak_of_the_outermost": {"Hf": 1.0, "Si": 0.55}, "fewest_bonds_to_cut_to_part_the_films": 4, "Si_O_Si_bridges": 46, "oxygens_on_one_Si": 4, "O_O_bonds": 0}, "structure_from_the_learned_potentials": {"cell_angstrom": [10.5, 10.5, 30.0], "elements": "Si O O Si O O Si O O O O O O O O O O O Si Si O Si O O O O Si Si O O Si O O Si Si O Si O Si Si O O O O Si Si O O O O O O O Si Si O O O Si Si Si O O Si O O O Si O O O Si O Hf Hf O Hf O O O Hf O O Hf O O O O O O Hf Hf Hf O O O O Hf O Hf Hf O O Hf Hf O O Hf O Hf Hf O Hf O Hf O Hf O O O O O Hf O O Hf O O O Hf O O O O O O O O O O O Hf O Hf P O P O O O O O O O O O Ti O O O P O O P O O O P O P Ti", "tags": "110110010111001001101111011001000100010100000111100100100011011010001010111222122112212221121211222211121221122221121111221122121121211221221112111111111111111111111111111", "positions_angstrom": [[4.154, 9.957, 11.556], [3.509, 6.818, 9.748], [6.627, 9.704, 5.463], [9.859, 0.822, 11.165], [7.639, 6.398, 12.155], [6.718, 4.893, 7.656], [4.509, 2.993, 8.37], [5.903, 2.877, 9.173], [7.6, 8.615, 7.754], [1.271, 9.049, 13.66], [5.098, 5.953, 11.617], [7.221, 9.432, 10.374], [5.556, 5.339, 5.319], [1.045, 4.351, 5.98], [4.071, 9.884, 9.948], [8.348, 3.036, 8.32], [1.243, 9.675, 5.594], [7.281, 4.691, 10.298], [0.881, 6.117, 11.276], [0.204, 8.68, 6.37], [4.005, 8.373, 11.915], [7.131, 10.138, 11.821], [3.076, 0.496, 12.182], [0.852, 7.505, 10.38], [4.457, 6.346, 7.439], [5.594, 0.112, 11.965], [3.74, 6.855, 11.352], [7.862, 9.688, 6.539], [9.864, 2.401, 6.283], [0.679, 4.763, 10.363], [4.021, 10.445, 8.479], [7.293, 3.114, 5.871], [2.915, 6.08, 5.346], [0.768, 3.187, 9.951], [3.371, 5.82, 8.502], [4.822, 3.277, 6.79], [7.117, 3.914, 8.9], [10.241, 10.006, 10.275], [1.555, 5.878, 6.236], [6.607, 6.013, 10.981], [3.652, 4.265, 8.919], [3.831, 10.454, 5.359], [1.917, 5.953, 7.817], [3.85, 1.557, 8.569], [6.113, 4.17, 6.318], [1.919, 1.623, 12.227], [6.515, 7.081, 9.756], [10.226, 5.984, 12.421], [8.765, 6.671, 14.554], [1.891, 1.73, 6.212], [5.171, 9.845, 7.498], [1.976, 2.528, 10.866], [8.015, 0.734, 7.028], [0.844, 2.901, 6.716], [8.792, 5.886, 13.179], [9.223, 9.119, 5.861], [2.683, 10.059, 7.644], [0.941, 3.118, 8.33], [10.426, 8.555, 9.542], [7.545, 8.24, 9.324], [2.395, 0.167, 6.157], [2.382, 6.164, 11.947], [8.356, 0.698, 11.804], [8.362, 2.306, 6.849], [0.453, 0.964, 12.352], [4.749, 7.971, 5.44], [0.517, 7.113, 5.978], [4.431, 6.442, 5.825], [9.038, 7.725, 9.614], [0.293, 8.938, 7.977], [9.989, 2.224, 10.33], [5.069, 9.499, 5.898], [3.899, 9.689, 18.444], [6.289, 5.518, 20.511], [8.928, 9.618, 17.358], [3.832, 9.127, 22.861], [4.95, 7.379, 23.15], [6.315, 0.376, 24.622], [4.603, 5.489, 19.305], [3.831, 5.633, 22.862], [4.947, 0.378, 23.148], [7.903, 4.684, 19.919], [7.856, 7.161, 20.382], [7.613, 9.122, 24.251], [3.832, 2.13, 22.86], [2.416, 3.495, 19.79], [9.083, 5.625, 22.862], [6.359, 2.122, 22.664], [8.757, 0.372, 24.673], [8.325, 4.587, 16.155], [9.62, 5.571, 20.301], [2.365, 9.126, 24.255], [1.83, 4.093, 17.929], [3.508, 3.88, 24.674], [8.325, 4.304, 13.622], [3.671, 3.475, 17.496], [8.757, 3.87, 24.672], [4.947, 3.881, 23.148], [8.762, 7.374, 24.679], [7.61, 2.121, 24.248], [3.939, 6.214, 15.691], [2.75, 4.792, 14.74], [10.467, 10.398, 16.336], [2.362, 2.128, 24.25], [10.152, 1.74, 16.7], [1.066, 3.878, 24.624], [9.084, 9.122, 22.861], [3.922, 7.307, 18.709], [6.03, 3.1, 18.121], [10.201, 7.374, 23.153], [10.197, 3.873, 23.149], [1.113, 9.117, 22.671], [7.612, 5.623, 24.251], [2.867, 9.818, 20.682], [0.914, 9.05, 20.512], [3.514, 7.38, 24.681], [4.49, 3.209, 19.386], [10.396, 7.361, 21.022], [5.651, 5.349, 16.046], [0.079, 0.397, 20.928], [6.361, 9.12, 22.667], [6.32, 7.374, 24.624], [0.625, 7.342, 17.709], [2.066, 7.729, 19.267], [6.316, 3.877, 24.622], [2.362, 5.629, 24.254], [5.303, 3.868, 21.076], [1.109, 2.122, 22.666], [7.433, 9.263, 18.916], [0.854, 2.194, 20.348], [6.36, 5.624, 22.666], [0.322, 2.734, 18.405], [1.11, 5.622, 22.668], [10.312, 3.827, 20.993], [4.377, 1.206, 19.93], [3.508, 0.38, 24.672], [9.082, 2.121, 22.858], [6.257, 7.44, 14.723], [1.071, 7.373, 24.629], [1.066, 0.378, 24.623], [9.172, 7.387, 17.174], [7.538, 6.47, 16.151], [4.444, 7.909, 16.876], [10.198, 0.372, 23.149], [6.676, 8.907, 14.598], [1.996, 2.659, 13.53], [3.321, 0.175, 19.5], [0.286, 5.517, 18.637], [9.234, 2.523, 15.088], [10.433, 9.01, 18.706], [8.622, 1.047, 17.653], [2.646, 6.005, 17.371], [1.32, 7.908, 15.968], [6.75, 6.933, 18.15], [5.447, 9.778, 14.83], [3.259, 7.663, 14.477], [5.336, 2.814, 16.501], [1.508, 3.059, 15.996], [2.779, 9.876, 15.576], [2.06, 0.9, 19.011], [2.076, 8.635, 14.801], [5.012, 1.013, 16.79], [7.326, 9.225, 13.215], [2.579, 3.272, 14.837], [7.681, 9.133, 15.745], [3.916, 2.627, 15.072], [6.762, 2.912, 15.154], [8.133, 3.575, 15.005], [5.553, 7.796, 20.074], [6.982, 7.9, 19.342], [4.369, 9.886, 16.42]]}, "structure_after_r2SCAN": {"cell_angstrom": [10.5, 10.5, 30.0], "elements": "Si O O Si O O Si O O O O O O O O O O O Si Si O Si O O O O Si Si O O Si O O Si Si O Si O Si Si O O O O Si Si O O O O O O O Si Si O O O Si Si Si O O Si O O O Si O O O Si O Hf Hf O Hf O O O Hf O O Hf O O O O O O Hf Hf Hf O O O O Hf O Hf Hf O O Hf Hf O O Hf O Hf Hf O Hf O Hf O Hf O O O O O Hf O O Hf O O O Hf O O O O O O O O O O O Hf O Hf P O P O O O O O O O O O Ti O O O P O O P O O O P O P Ti", "tags": "110110010111001001101111011001000100010100000111100100100011011010001010111222122112212221121211222211121221122221121111221122121121211221221112111111111111111111111111111", "positions_angstrom": [[4.334, 9.94, 11.535], [3.586, 6.81, 9.739], [6.627, 9.704, 5.463], [10.003, 0.814, 11.189], [7.751, 6.357, 12.14], [6.718, 4.893, 7.656], [4.509, 2.993, 8.37], [5.897, 2.894, 9.185], [7.6, 8.615, 7.754], [1.673, 8.967, 13.436], [5.193, 5.92, 11.619], [7.373, 9.481, 10.318], [5.556, 5.339, 5.319], [1.045, 4.351, 5.98], [4.184, 9.888, 9.935], [8.348, 3.036, 8.32], [1.243, 9.675, 5.594], [7.338, 4.686, 10.284], [1.043, 6.127, 11.195], [0.204, 8.68, 6.37], [4.199, 8.358, 11.859], [7.316, 10.093, 11.804], [3.281, 0.499, 12.147], [0.977, 7.497, 10.289], [4.457, 6.346, 7.439], [5.782, 0.05, 11.981], [3.864, 6.852, 11.335], [7.862, 9.688, 6.539], [9.864, 2.401, 6.283], [0.866, 4.74, 10.34], [4.021, 10.445, 8.479], [7.293, 3.114, 5.871], [2.915, 6.08, 5.346], [0.866, 3.164, 9.941], [3.371, 5.82, 8.502], [4.822, 3.277, 6.79], [7.117, 3.914, 8.9], [10.346, 9.993, 10.288], [1.555, 5.878, 6.236], [6.696, 6.004, 10.984], [3.652, 4.265, 8.919], [3.831, 10.454, 5.359], [1.917, 5.953, 7.817], [3.85, 1.557, 8.569], [6.113, 4.17, 6.318], [2.108, 1.595, 12.131], [6.589, 7.104, 9.794], [10.369, 6.03, 12.287], [9.032, 6.618, 14.444], [1.891, 1.73, 6.212], [5.171, 9.845, 7.498], [2.108, 2.445, 10.74], [8.015, 0.734, 7.028], [0.844, 2.901, 6.716], [8.983, 5.855, 13.06], [9.223, 9.119, 5.861], [2.683, 10.059, 7.644], [0.941, 3.118, 8.33], [10.494, 8.55, 9.538], [7.624, 8.239, 9.316], [2.395, 0.167, 6.157], [2.502, 6.188, 11.929], [8.516, 0.676, 11.853], [8.362, 2.306, 6.849], [0.649, 0.939, 12.33], [4.749, 7.971, 5.44], [0.517, 7.113, 5.978], [4.431, 6.442, 5.825], [9.112, 7.709, 9.61], [0.293, 8.938, 7.977], [10.083, 2.232, 10.375], [5.069, 9.499, 5.898], [4.522, 9.563, 18.261], [6.872, 5.396, 20.192], [9.378, 9.5, 17.164], [4.538, 9.006, 22.545], [5.656, 7.257, 22.834], [7.02, 0.254, 24.306], [5.122, 5.356, 19.054], [4.537, 5.511, 22.545], [5.653, 0.256, 22.831], [8.498, 4.614, 19.561], [8.407, 7.084, 20.201], [8.319, 9.0, 23.934], [4.538, 2.008, 22.543], [2.966, 3.37, 19.516], [9.788, 5.503, 22.545], [7.065, 2.0, 22.347], [9.463, 0.25, 24.356], [8.739, 4.474, 15.981], [10.188, 5.458, 20.072], [3.07, 9.004, 23.938], [2.326, 4.006, 17.685], [4.214, 3.758, 24.357], [8.665, 4.247, 13.449], [4.172, 3.427, 17.225], [9.463, 3.749, 24.355], [5.653, 3.759, 22.831], [9.468, 7.252, 24.362], [8.316, 2.0, 23.932], [4.442, 6.142, 15.453], [3.214, 4.753, 14.516], [10.834, 10.304, 16.063], [3.068, 2.007, 23.933], [10.562, 1.644, 16.474], [1.772, 3.757, 24.307], [9.79, 9.0, 22.545], [4.472, 7.191, 18.485], [6.535, 2.966, 17.819], [10.907, 7.252, 22.837], [10.903, 3.752, 22.832], [1.819, 8.995, 22.354], [8.318, 5.501, 23.934], [3.443, 9.757, 20.453], [1.505, 8.957, 20.218], [4.22, 7.259, 24.364], [5.023, 3.12, 19.111], [11.019, 7.246, 20.705], [6.097, 5.166, 15.906], [0.675, 0.285, 20.636], [7.066, 8.998, 22.35], [7.026, 7.252, 24.308], [1.11, 7.235, 17.494], [2.611, 7.674, 18.969], [7.022, 3.755, 24.306], [3.068, 5.507, 23.937], [5.961, 3.724, 20.752], [1.815, 2.0, 22.349], [7.89, 9.189, 18.777], [1.429, 2.076, 20.066], [7.066, 5.502, 22.349], [0.852, 2.585, 18.15], [1.816, 5.501, 22.352], [10.915, 3.715, 20.697], [4.961, 1.121, 19.686], [4.214, 0.258, 24.356], [9.787, 1.999, 22.542], [6.527, 7.276, 14.617], [1.776, 7.251, 24.312], [1.772, 0.256, 24.307], [9.604, 7.248, 17.068], [7.928, 6.349, 16.067], [4.906, 7.806, 16.664], [10.904, 0.251, 22.832], [6.988, 8.733, 14.492], [2.273, 2.703, 13.34], [3.916, 0.084, 19.269], [0.837, 5.399, 18.395], [9.659, 2.456, 14.858], [10.945, 8.939, 18.436], [9.062, 0.933, 17.452], [3.154, 5.926, 17.12], [1.621, 7.767, 15.692], [7.138, 6.871, 18.065], [5.809, 9.663, 14.705], [3.631, 7.576, 14.295], [5.746, 2.762, 16.237], [1.948, 3.03, 15.786], [3.11, 9.741, 15.436], [2.669, 0.776, 18.71], [2.437, 8.526, 14.597], [5.308, 0.963, 16.564], [7.601, 9.063, 13.096], [2.988, 3.243, 14.606], [8.01, 8.916, 15.635], [4.304, 2.541, 14.765], [7.184, 2.791, 14.912], [8.536, 3.486, 14.813], [6.053, 7.667, 20.019], [7.462, 7.842, 19.256], [4.72, 9.821, 16.256]]}, "notes_on_the_results": {"note": "This is one small cell. Its step scatters from cell to cell by 0.6 to 1.2 V, depending on the layer, so only the mean of many is a prediction. A state's shares are as the DFT code divides it among the atoms, and another division would give other shares. In 32 of the 112 cells in the mean, cutting 3 bonds or fewer would part the two films. The other 80 have a mean shift of −0.44 ± 0.11 V."}, "run_times": ["melt and quench of 2 cells with the learned potential PET-MAD, 64 runs (171 atoms): 2,286 to 6,537 s each on 4 vCPUs (AMD EPYC, Intel Xeon).", "r²SCAN relaxation, 127 runs (171 atoms): 95 to 1,172 s each on 16 vCPUs (AMD EPYC, Intel Xeon).", "HSE06 single point, 3 runs (171 atoms): 509 to 821 s each on 16 vCPUs (AMD EPYC, Intel Xeon)."]}